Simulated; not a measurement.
{"formula": "K2SnBr6", "space_group": "P4/mnc", "property": "shifts of the vibrations at Γ with pressure", "method": {"name": "harmonic modes at Γ, from force constants by displacements in r²SCAN+rVV10, in cells with 2% less and more volume, with the shape and atoms relaxed", "program": "The DFT code, with our own scripts for the modes and their slopes", "known_error": "In our tests on 14 insulators without moments, half of 62 measured slopes, all under 10 cm⁻¹ per GPa, were met within 0.4, and nine in ten within 1.1."}, "notes": ["A Grüneisen parameter is −d ln ν/d ln V, and a slope is that times the frequency over the bulk modulus, both at zero pressure and 0 K.", "A line whose frequency is imaginary or zero is given no shift.", "Under 50 cm⁻¹ neither a Grüneisen parameter nor a slope counts as a value, since a small error in the forces can change them much.", "In our tests, two codes' Grüneisen parameters differed by up to 0.15 for lines above 170 cm⁻¹, and mostly by up to 0.4 for those from 90 to 150, and none under 90 was compared. For a line near 90 cm⁻¹ that pressure softens fast, they were −5.9 and −4.4.", "Polar modes are taken at their transverse frequencies.", "A negative frequency is an imaginary one.", "The values leave out spin–orbit coupling.", "The remaining notes are on the crystal's structure and ground state.", "The gap of a halide in r²SCAN+rVV10 is typically 25 to 35% too narrow, by our tests."], "caution": "Some of these results are doubtful; see the notes after them.", "values": {"highest_mode_slope_cm-1_per_GPa": 7.5, "highest_mode_gruneisen_parameter": 0.59, "least_gruneisen_parameter_of_modes_from_50_cm-1": 0.2, "modes": [{"frequency_cm-1": -19, "symmetry": "Eg", "allowed_in": "Raman", "gruneisen_parameter": null, "slope_cm-1_per_GPa": null, "kinetic_energy_and_motion": "Br 78%, K 22%; turns SnBr₆ groups"}, {"frequency_cm-1": 31, "symmetry": "Eu", "allowed_in": "infrared", "gruneisen_parameter": null, "slope_cm-1_per_GPa": null, "kinetic_energy_and_motion": "Br 58%, K 22%, Sn 20%; shifts SnBr₆ groups"}, {"frequency_cm-1": 41, "symmetry": "Eg", "allowed_in": "Raman", "gruneisen_parameter": null, "slope_cm-1_per_GPa": null, "kinetic_energy_and_motion": "Br 55%, K 45%"}, {"frequency_cm-1": 42, "symmetry": "A2g", "allowed_in": "neither Raman nor infrared", "gruneisen_parameter": null, "slope_cm-1_per_GPa": null, "kinetic_energy_and_motion": "Br 91%; turns SnBr₆ groups"}, {"frequency_cm-1": 44, "symmetry": "Eu", "allowed_in": "infrared", "gruneisen_parameter": null, "slope_cm-1_per_GPa": null, "kinetic_energy_and_motion": "K 61%, Br 35%"}, {"frequency_cm-1": 49, "symmetry": "B1u", "allowed_in": "neither Raman nor infrared", "gruneisen_parameter": null, "slope_cm-1_per_GPa": null, "kinetic_energy_and_motion": "Br 62%, K 38%; bends SnBr₆ groups"}, {"frequency_cm-1": 54, "symmetry": "A1g", "allowed_in": "Raman", "gruneisen_parameter": 2.6, "slope_cm-1_per_GPa": 8.1, "kinetic_energy_and_motion": "Br 100%; turns SnBr₆ groups"}, {"frequency_cm-1": 57, "symmetry": "Eg", "allowed_in": "Raman", "gruneisen_parameter": 4.2, "slope_cm-1_per_GPa": 13.7, "kinetic_energy_and_motion": "Br 63%, K 37%; turns SnBr₆ groups"}, {"frequency_cm-1": 58, "symmetry": "A1u", "allowed_in": "neither Raman nor infrared", "gruneisen_parameter": 2.7, "slope_cm-1_per_GPa": 9.0, "kinetic_energy_and_motion": "Br 70%, Sn 30%; shifts SnBr₆ groups"}, {"frequency_cm-1": 69, "symmetry": "Eu", "allowed_in": "infrared", "gruneisen_parameter": 1.7, "slope_cm-1_per_GPa": 7.0, "kinetic_energy_and_motion": "Br 80%, K 19%; bends SnBr₆ groups"}, {"frequency_cm-1": 73, "symmetry": "Eu", "allowed_in": "infrared", "gruneisen_parameter": 1.4, "slope_cm-1_per_GPa": 6.2, "kinetic_energy_and_motion": "Br 98%; bends SnBr₆ groups"}, {"frequency_cm-1": 78, "symmetry": "Eg", "allowed_in": "Raman", "gruneisen_parameter": 1.6, "slope_cm-1_per_GPa": 7.1, "kinetic_energy_and_motion": "K 73%, Br 27%"}, {"frequency_cm-1": 79, "symmetry": "B2u", "allowed_in": "neither Raman nor infrared", "gruneisen_parameter": 1.1, "slope_cm-1_per_GPa": 5.2, "kinetic_energy_and_motion": "Br 100%; bends SnBr₆ groups"}, {"frequency_cm-1": 82, "symmetry": "B1g", "allowed_in": "Raman", "gruneisen_parameter": 1.6, "slope_cm-1_per_GPa": 7.8, "kinetic_energy_and_motion": "K 75%, Br 25%"}, {"frequency_cm-1": 87, "symmetry": "Eu", "allowed_in": "infrared", "gruneisen_parameter": 2.3, "slope_cm-1_per_GPa": 11.6, "kinetic_energy_and_motion": "K 71%, Br 23%"}, {"frequency_cm-1": 90, "symmetry": "A2u", "allowed_in": "infrared", "gruneisen_parameter": 2.0, "slope_cm-1_per_GPa": 10.6, "kinetic_energy_and_motion": "K 77%"}, {"frequency_cm-1": 98, "symmetry": "Eg", "allowed_in": "Raman", "gruneisen_parameter": 0.5, "slope_cm-1_per_GPa": 3.0, "kinetic_energy_and_motion": "Br 99%; bends SnBr₆ groups"}, {"frequency_cm-1": 107, "symmetry": "B1u", "allowed_in": "neither Raman nor infrared", "gruneisen_parameter": 2.2, "slope_cm-1_per_GPa": 13.5, "kinetic_energy_and_motion": "K 62%, Br 38%"}, {"frequency_cm-1": 107, "symmetry": "B2g", "allowed_in": "Raman", "gruneisen_parameter": 1.0, "slope_cm-1_per_GPa": 6.0, "kinetic_energy_and_motion": "Br 100%; bends SnBr₆ groups"}, {"frequency_cm-1": 111, "symmetry": "Eg", "allowed_in": "Raman", "gruneisen_parameter": 1.6, "slope_cm-1_per_GPa": 10.2, "kinetic_energy_and_motion": "Br 79%, K 21%; bends SnBr₆ groups"}, {"frequency_cm-1": 112, "symmetry": "Eu", "allowed_in": "infrared", "gruneisen_parameter": 0.4, "slope_cm-1_per_GPa": 2.5, "kinetic_energy_and_motion": "Br 73%, Sn 26%; bends SnBr₆ groups"}, {"frequency_cm-1": 112, "symmetry": "A2g", "allowed_in": "neither Raman nor infrared", "gruneisen_parameter": 1.9, "slope_cm-1_per_GPa": 12.1, "kinetic_energy_and_motion": "K 84%, Br 16%"}, {"frequency_cm-1": 113, "symmetry": "B1g", "allowed_in": "Raman", "gruneisen_parameter": 1.6, "slope_cm-1_per_GPa": 10.7, "kinetic_energy_and_motion": "Br 76%, K 24%; bends SnBr₆ groups"}, {"frequency_cm-1": 114, "symmetry": "A1u", "allowed_in": "neither Raman nor infrared", "gruneisen_parameter": 0.2, "slope_cm-1_per_GPa": 1.2, "kinetic_energy_and_motion": "Br 82%, Sn 18%; bends SnBr₆ groups"}, {"frequency_cm-1": 117, "symmetry": "Eu", "allowed_in": "infrared", "gruneisen_parameter": 0.7, "slope_cm-1_per_GPa": 4.6, "kinetic_energy_and_motion": "Br 68%, Sn 20%; bends SnBr₆ groups"}, {"frequency_cm-1": 120, "symmetry": "A2u", "allowed_in": "infrared", "gruneisen_parameter": 0.9, "slope_cm-1_per_GPa": 6.4, "kinetic_energy_and_motion": "Br 70%, Sn 19%; bends SnBr₆ groups"}, {"frequency_cm-1": 144, "symmetry": "A1g", "allowed_in": "Raman", "gruneisen_parameter": 0.6, "slope_cm-1_per_GPa": 5.0, "kinetic_energy_and_motion": "Br 100%; stretches Sn–Br antisymmetrically"}, {"frequency_cm-1": 147, "symmetry": "B1g", "allowed_in": "Raman", "gruneisen_parameter": 0.6, "slope_cm-1_per_GPa": 5.4, "kinetic_energy_and_motion": "Br 100%; stretches Sn–Br antisymmetrically"}, {"frequency_cm-1": 147, "symmetry": "B2g", "allowed_in": "Raman", "gruneisen_parameter": 0.6, "slope_cm-1_per_GPa": 5.5, "kinetic_energy_and_motion": "Br 100%; stretches Sn–Br antisymmetrically"}, {"frequency_cm-1": 168, "symmetry": "A2g", "allowed_in": "neither Raman nor infrared", "gruneisen_parameter": 0.7, "slope_cm-1_per_GPa": 6.7, "kinetic_energy_and_motion": "Br 93%; stretches Sn–Br antisymmetrically"}, {"frequency_cm-1": 182, "symmetry": "A2g", "allowed_in": "neither Raman nor infrared", "gruneisen_parameter": 0.53, "slope_cm-1_per_GPa": 5.7, "kinetic_energy_and_motion": "Br 100%; stretches Sn–Br symmetrically"}, {"frequency_cm-1": 186, "symmetry": "A1g", "allowed_in": "Raman", "gruneisen_parameter": 0.65, "slope_cm-1_per_GPa": 7.0, "kinetic_energy_and_motion": "Br 100%; stretches Sn–Br symmetrically"}, {"frequency_cm-1": 208, "symmetry": "A2u", "allowed_in": "infrared", "gruneisen_parameter": 0.38, "slope_cm-1_per_GPa": 4.6, "kinetic_energy_and_motion": "Sn 53%, Br 47%; stretches Sn–Br antisymmetrically"}, {"frequency_cm-1": 211, "symmetry": "A1u", "allowed_in": "neither Raman nor infrared", "gruneisen_parameter": 0.35, "slope_cm-1_per_GPa": 4.3, "kinetic_energy_and_motion": "Sn 52%, Br 48%; stretches Sn–Br antisymmetrically"}, {"frequency_cm-1": 217, "symmetry": "Eu", "allowed_in": "infrared", "gruneisen_parameter": 0.59, "slope_cm-1_per_GPa": 7.4, "kinetic_energy_and_motion": "Sn 53%, Br 47%; stretches Sn–Br antisymmetrically"}, {"frequency_cm-1": 217, "symmetry": "Eu", "allowed_in": "infrared", "gruneisen_parameter": 0.59, "slope_cm-1_per_GPa": 7.5, "kinetic_energy_and_motion": "Sn 53%, Br 47%; stretches Sn–Br antisymmetrically"}], "bulk_modulus_GPa": 17, "percent_change_of_axes_for_1_percent_of_volume": {"a": 0.39, "c": 0.23}}, "measured": ["Measured on K2SnBr6 (phase not stated): bulk modulus 12.5 GPa."], "structure": {"cell": {"a": 7.227, "c": 10.944}, "sites": [["K", "4d", 0, 0.5, 0.25], ["Sn", "2a", 0, 0, 0], ["Br", "4e", 0, 0, 0.2406], ["Br", "8h", 0.1988, 0.3016, 0]], "relaxed_in": "r²SCAN+rVV10", "starting_structure": "a calculated one from the Open Quantum Materials Database"}, "ground_state": {"method": "r²SCAN+rVV10", "program": "dft", "energy_above_hull_meV_per_atom": 0, "magnetic_order": "none"}, "notes_on_the_results": {"notes": ["The lowest frequency is too near zero to tell whether the crystal would distort, since for such a vibration a real one under 20 cm⁻¹ can't be told from an imaginary one.", "Its harmonic spectrum, by frozen waves, has a mode of 19i cm⁻¹ at Γ, so the crystal may distort at 0 K, and all of this is for the undistorted structure."]}, "run_times": {"this_property": ["r²SCAN+rVV10 relaxation in a fixed cell, 5 runs (18 atoms, 64 k-points): from 10 s (1 step) to 19 s (4 steps) on 16 vCPUs (AMD EPYC), summing to 69 s.", "r²SCAN+rVV10 finite-difference Γ-point phonons with their ground state, 3 runs (18 atoms, 36 k-points): 1.8 to 2.9 min each on 16 vCPUs (Intel Xeon), summing to 6.5 min.", "Together these used 2.0 vCPU-hours."]}}